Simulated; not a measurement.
{"formula": "AlTi4N3", "space_group": "P6_3/mmc", "property": "the elastic constants, and the bulk, shear and Young's moduli", "method": {"name": "small strains, starting from the crystal as relaxed in r²SCAN+D4", "program": "our DFT code", "run_in": "r²SCAN+D4", "as_run": ["Our DFT code strained the relaxed crystal, in r²SCAN+D4."], "in_general": "The cell is strained slightly along each independent direction, its atoms are relaxed, and the elastic constants are read from the stresses, in the ground state's own method and magnetic order. The moduli are Hill's means for a dense polycrystal at 0 K. They say how a perfect crystal gives at first, and nothing of when it yields or breaks. Our DFT code, VASP or ABINIT gives the forces and stresses, and our own scripts fit the constants to them. Outside our DFT code they also relax the atoms, and they correct VASP's stress for its cutoff."}, "notes": ["Our DFT code strained the relaxed crystal, in r²SCAN+D4."], "values": {"bulk_modulus_in_GPa": 216, "shear_modulus_in_GPa": 167, "Young's_modulus_in_GPa": 399}, "structure": {"cell": {"a": 2.972, "c": 23.335}, "sites": [["Al", "2c", "1/3", "2/3", 0.25], ["Ti", "4e", 0, 0, 0.1545], ["Ti", "4f", "1/3", "2/3", 0.0539], ["N", "2a", 0, 0, 0], ["N", "4f", "1/3", "2/3", 0.6052]], "relaxed_in": "r²SCAN+D4", "starting_structure": "a measured one from the Crystallography Open Database"}, "notes_on_the_results": {"notes": ["Elastic constants in GPa (atoms relaxed under strains of about 2%, x along a and y in the plane of a and b): C₁₁ = 445, C₁₂ = 109, C₁₃ = 109, C₃₃ = 401, C₄₄ = 174.", "A polycrystal, by Hill's mean: bulk modulus 216 GPa, shear modulus 167 GPa, Young's modulus 399 GPa, Poisson's ratio 0.19.", "A scan of these strained cells with the program dftd4 found no sharp step in D4."]}, "run_times": {"this_calculation": ["Our DFT code, r²SCAN+D4 relaxation in a fixed cell for the elastic constants, 5 runs (16 atoms, 1,587 k-points): from 20 s (3 steps) to 3.8 min (5 steps) on 16 vCPUs, summing to 7.8 min.", "dftd4, D4 dispersion coefficients under strain (16 atoms): 1 s on 4 vCPUs (AMD EPYC).", "Together these used 2.1 vCPU-hours."]}}